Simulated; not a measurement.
{"formula": "CaIn2HfO6", "space_group": "R3", "property": "surface energy and band edges", "of": {"face": "(0 1 -1 2)", "terminations": ["2 O, with CaHf at 0.34 Å beneath it as cut", "O, with O at 0.26 Å and 2 In at 0.46 Å beneath it as cut"]}, "method": {"name": "r²SCAN on a slab, with HSE06 for the band edges that are marked so", "program": "dft", "known_error": "In our tests on ten faces, ionisation energies were on average 0.4 eV off in HSE06 and 0.8 in r²SCAN, and up to 1.1 and 1.7 too low (MgO), and seven faces' affinities 0.3 and 0.4 eV off on average, and up to 0.9 and 1.2; the surface energy is untested."}, "notes": ["The band edges are the crystal's own, and leave out the face's states in the gap, which either side may hold.", "The cut breaks 6.1 In–O (2.11 to 2.15 Å), 3.1 Ca–O (2.27 Å) and 3.1 Hf–O (2.07 Å) bonds per nm², for the two new faces together.", "The slab's two sides differ, so its energy and stress are their means, and any pair of numbers is in the order of the terminations.", "The slab is bare and stoichiometric. A learned potential (PET-OMat) chose its cut and starting positions, from which r²SCAN relaxed it, with its middle held. A reconstruction may have been missed.", "The values leave out spin–orbit coupling.", "The remaining notes are on the crystal's structure and ground state.", "The gap in r²SCAN is typically 20 to 30% too narrow, by our tests."], "structure": {"cell": {"a": 5.548, "c": 14.742}, "sites": [["Ca", "3a", 0, 0, 0], ["In", "3a", 0, 0, 0.2171], ["In", "3a", 0, 0, 0.7197], ["Hf", "3a", 0, 0, 0.5096], ["O", "9b", 0.0146, 0.3564, 0.7832], ["O", "9b", 0.0657, 0.6916, 0.2761]], "relaxed_in": "r²SCAN", "starting_structure": "a calculated one from the Alexandria database", "slab": {"atoms": 50, "thickness_A": 20.1, "surface_cell": {"a": 5.55, "b": 5.87, "gamma": 90.0}}}, "values": {"mean_surface_energy_J_per_m2": 1.26, "ionisation_energy_eV": [5.71, 6.58], "electron_affinity_eV": [2.47, 3.34], "ionisation_energy_hse06_eV": [6.37, 7.18], "electron_affinity_hse06_eV": [2.2, 3.01], "filled_surface_states_above_valence_top_eV": 0.45, "empty_surface_states_below_conduction_bottom_eV": 0.29, "mean_tensile_surface_stress_averaged_over_directions_N_per_m": 0.5, "outer_atoms_move_out_from_slab_middle_A": [{"O": -0.06}, {"O": -0.1}]}, "ground_state": {"method": "r²SCAN", "program": "dft", "energy_above_hull_meV_per_atom": 67, "magnetic_order": "none"}, "run_times": {"this_property": ["The learned potential PET-OMat, first guess at the structure, which DFT may not use (10 atoms): 7 s on 4 vCPUs (Intel Xeon).", "The learned potential PET-OMat, screening and relaxations of candidate slabs, 4 runs (at most 128 atoms): from 82 s (1 face) to 5.5 min (14 faces) on 16 vCPUs, summing to 11 min.", "r²SCAN single point, 15 runs: from 9 s (40 atoms, 6 k-points, cell with vacuum) to 3.3 min (50 atoms, 100 k-points, cell with vacuum) on 16 vCPUs, summing to 13 min.", "r²SCAN single point, 5 runs: from 19 s (10 atoms, 96 k-points) to 36 s (30 atoms, 9 k-points, cell with vacuum) on 4 vCPUs (Intel Xeon), summing to 2.0 min.", "r²SCAN relaxation in a fixed cell, 4 runs (cell with vacuum): from 16 s (40 atoms, 6 k-points, 7 steps) to 31 s (60 atoms, 6 k-points, 6 steps) on 16 vCPUs, summing to 92 s.", "r²SCAN single point with band energies, 2 runs (cell with vacuum): 63 s (50 atoms, 16 k-points, bands at 38 k-points) and 64 s (60 atoms, 12 k-points, bands at 29 k-points) on 16 vCPUs (AMD EPYC).", "r²SCAN single point with band energies, 2 runs (10 atoms, bands at 1 k-point): 9 s (50 k-points) and 11 s (4×4×4 k-mesh) on 4 vCPUs (Intel Xeon).", "HSE06 single point with band energies (10 atoms, 50 k-points, bands at 2 k-points): 27 s on 16 vCPUs (Intel Xeon).", "HSE06 single point, 2 runs (cell with vacuum): 59 s (40 atoms, 6 k-points) and 97 s (30 atoms, 9 k-points) on 16 vCPUs.", "Together these used 8.2 vCPU-hours.", "These runs were for 5 cuts of its faces together."]}}